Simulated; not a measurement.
{"formula": "Rb4Ce3BiTe8", "space_group": "R-3m", "property": "magnetic ground state among collinear orders", "method": {"name": "r²SCAN+rVV10", "program": "dft", "known_error": "On compounds of Ce, Yb and the actinides in our tests, it told rightly whether a magnet has a net moment or is an antiferromagnet in 29 of 41, and gave moments to 30 of 43 that have no magnetic order. Its competing phases and elements may have used any of our builds. Put on one zero, their energies agreed within 0.13 meV per atom in nine of ten, but about one magnetic run in fifty ended in another state."}, "notes": ["The moments are spins alone, and a site's is that within a sphere whose radius is about 0.4 of its atom's shortest bond.", "The values with spin–orbit coupling rest on a further run, with no atom moved and the spins started along c. All the others leave it out. A small change in Ce's spin doesn't show that the coupling matters little.", "r²SCAN leaves the 4f electron of trivalent Ce at the Fermi level, which can make an insulator a metal. A partly filled 4f shell has several states in r²SCAN, and a calculation can end in one that is up to 0.1 eV per atom above the lowest.", "With spin–orbit coupling a gap in r²SCAN+rVV10 is usually too narrow, so it needn't be nearer the real one than the gap without.", "The moment on Ce is the spin alone, without the orbital moment, which opposes the spin and is usually larger."], "caution": "Some of these results are doubtful; see the notes after them.", "values": {"magnetic_order": "ferromagnetic", "kind_of_order_is_decided_in_this_method": false, "net_moment_μB_per_formula_unit": 3.0, "magnetisation_T": 0.055, "site_moments_μB": {"Ce": 1.04}, "with_spin_orbit": {"sizes_of_spin_moments_μB": {"Ce": 1.03}, "net_spin_moment_μB_per_formula_unit": 2.98}, "without_it_on_the_same_k_points": {"sizes_of_spin_moments_μB": {"Ce": 1.04}, "net_spin_moment_μB_per_formula_unit": 3.0}, "list_of_orders": [{"order": "spins opposed in 1/3 of the Ce–Ce pairs at 4.65 Å and 2/3 at 8.84 Å", "energy_meV_per_magnetic_atom": -0.4}, {"order": "spins opposed in none of the Ce–Ce pairs at 4.65 Å and all at 8.84 Å", "energy_meV_per_magnetic_atom": 0.0}, {"order": "parallel spins", "energy_meV_per_magnetic_atom": 0}, {"order": "spins opposed in 2/3 of the Ce–Ce pairs at 4.65 Å and 1/3 at 8.84 Å", "energy_meV_per_magnetic_atom": 17.7}]}, "structure": {"cell": {"a": 9.301, "c": 25.256}, "sites": [["Rb", "3a", 0, 0, 0], ["Rb", "9e", 0.5, 0, 0], ["Ce", "9d", 0.5, 0, 0.5], ["Bi", "3b", 0, 0, 0.5], ["Te", "6c", 0, 0, 0.2362], ["Te", "18h", 0.1648, 0.8352, 0.569]], "relaxed_in": "r²SCAN+rVV10", "starting_structure": "a calculated one from the Alexandria database"}, "ground_state": {"method": "r²SCAN+rVV10", "program": "dft", "energy_above_hull_meV_per_atom": 6}, "notes_on_the_results": {"notes": ["By their coarse meshes of k-points, the list's energies can be several meV off.", "The magnetic order is undecided, since the states that were compared may fill their orbitals differently. The values are for the one that ends lowest.", "This is the lowest state found from seven collinear starts. The list's distances and energies, per Ce, are from rougher runs with fewer k-points, on the structure relaxed from parallel spins. With the two compared states relaxed and with the full k-points, the best other state lies 65 meV per Ce higher. The list leaves out further states, from +20 up.", "In our runs on such 4f spins, the parallel order and the best opposed one mostly lie within a few meV, so a difference this large probably comes from another filling of the 4f orbitals. So the order is in doubt.", "Beside the open 4f shell of trivalent Ce, the gap in r²SCAN+rVV10 usually opens at the 4f levels, and one of this size was typically a third of HSE06's in our tests."]}}